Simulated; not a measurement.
{"formula": "Ca2Rh6B", "space_group": "Fm-3m", "property": "plasma frequency and Fermi velocity", "method": {"name": "r²SCAN", "program": "The DFT code and BoltzTraP2 26.3.1", "known_error": "In our tests on 28 metals, its plasma frequencies missed the measured ones by 13% in the median and were mostly too high, most of all in the magnets Fe and FeSn, at 1.7 and 2.6 times the measured."}, "notes": ["BoltzTraP2 interpolated the bands from 145 irreducible k-points. The sums over the Fermi surface are at 300 K, without spin–orbit coupling. The plasma frequency is Drude's, unscreened. All electrons are taken to have one mean free path λ, which isn't calculated. Correlations that make electrons heavier are left out."], "structure": {"cell": {"a": 8.137}, "sites": [["Ca", "8c", 0.25, 0.25, 0.25], ["Rh", "24e", 0.2588, 0, 0], ["B", "4a", 0, 0, 0]], "relaxed_in": "r²SCAN", "starting_structure": "a calculated one from the Alexandria database"}, "values": {"plasma_frequency_eV": 4.98, "rms_fermi_velocity_1e5_m_per_s": 4.73, "resistivity_times_mean_free_path_1e-16_ohm_m2": 9.67}, "ground_state": {"method": "r²SCAN", "program": "dft", "energy_above_hull_meV_per_atom": 87, "magnetic_order": "none"}, "notes_on_the_results": {"notes": ["On their own k-mesh, these sums have 0.63 states per eV and atom at the Fermi level."]}, "run_times": {"this_property": ["r²SCAN single point with band energies, 3 runs (9 atoms, 7×7×7 k-mesh): from 6 s (bands at 29 k-points) to 13 s (bands at 145 k-points) on 4 vCPUs (Intel Xeon), summing to 30 s.", "r²SCAN single point with band energies, 2 runs (9 atoms, 7×7×7 k-mesh, bands at 320 k-points): 9 to 12 s each on 16 vCPUs (Intel Xeon).", "BoltzTraP2, band interpolation and Boltzmann transport, 3 runs (9 atoms, 9 bands): from 4 s (145 irreducible k-points) to 5 s (72 irreducible k-points) on 4 vCPUs (AMD EPYC), summing to 14 s.", "Together these used 8.5 vCPU-minutes."]}}